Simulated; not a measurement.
{"formula": "BaZn2Sn2", "space_group": "I4/mmm", "property": "Mössbauer parameters", "of": {"nucleus": "119Sn"}, "method": {"name": "r²SCAN", "program": "dft", "known_error": "In our tests its isomer shifts missed 27 measured ones by 0.12 mm/s on average, and its splittings were typically a quarter off, and too large for tin(II)."}, "notes": ["The parameters are for atoms at rest. Velocities are for the γ ray of 23.87 keV. The splitting has the sign of eQVzz, for the excited level's tabulated quadrupole moment Q of −132 mb (Stone, IAEA, INDC(NDS)-0833, 2021).", "The isomer shift is against CaSnO₃ or SnO₂, from the density at the nucleus by a straight line that is fitted to the measured shifts of 27 sites. How well it ranks similar crystals hasn't been tested.", "Spin–orbit coupling is left out, which can move the gradients at and beside Sn. In our tests it moved some heavy elements' by next to nothing, and Bi's in Bi₂Se₃ by over half."], "caution": "The crystal's structure or ground state is in some doubt; see the notes after the results.", "values": {"sites": {"Sn": {"isomer_shift_mm_per_s": 2.25, "quadrupole_splitting_mm_per_s": 1.7, "Vzz_1e21_V_per_m2": -20.5, "asymmetry": 0, "Vzz_axis": "along c"}}}, "structure": {"cell": {"a": 4.694, "c": 11.552}, "sites": [["Ba", "2a", 0, 0, 0], ["Zn", "4e", 0, 0, 0.3924], ["Sn", "4d", 0, 0.5, 0.25]], "relaxed_in": "r²SCAN", "starting_structure": "a calculated one from the Alexandria database"}, "ground_state": {"method": "r²SCAN", "program": "dft", "energy_above_hull_meV_per_atom": 30, "magnetic_order": "none"}, "notes_on_the_results": {"notes": ["By Löwdin's projections, Sn's valence shell holds 1.59 s and 3.07 p electrons, of which the p orbital along the axis of Vzz holds 1.23 electrons, and the two across it 0.92 each on average. These counts move charge from anions to cations, so they compare only between sites with like neighbours, and to about 0.03 electron. In our tests such counts followed large changes of a gradient, but not always those of about 10%. In a few test crystals an s electron was worth about +3.6 mm/s of shift, and a p electron −0.4.", "The remaining notes are on the crystal's structure and ground state.", "The crystal lies 30 meV per atom above another structure of this formula, a measured one (COD 7222661) in space group P4/nmm."]}, "run_times": {"this_property": ["r²SCAN single point with electric field gradients, 2 runs (5 atoms): 19 s (1,600 k-points) and 29 s (3,087 k-points) on 4 vCPUs (Intel Xeon).", "r²SCAN single point (5 atoms, 864 k-points): 14 s on 4 vCPUs (Intel Xeon).", "Together these used 4.1 vCPU-minutes."]}}